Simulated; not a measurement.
{"formula": "CsTa3O6(SeO3)2", "space_group": "P-3m1", "property": "point defect", "of": {"defect": "W on Ta's site", "site": ["Ta", "2d", "1/3", "2/3", 0.3016]}, "method": {"name": "DD-RSH-CAM supercell at one k-point, with the atoms held where r²SCAN left them after a search in PBEsol, and corrected for its size", "program": "VASP 6.6.1, with our DFT code for the band gap and the permittivities, and pydefect 0.10.1 for the correction", "known_error": "Seventeen donors' levels were 0.19 eV from measured ones on average, but the six deeper than 0.1 eV were 0.4 off and the worst 1.7."}, "notes": ["VASP then ran DD-RSH-CAM on five of the defect's structures and on the perfect cell, with the atoms held. Those are the states that were stable in r²SCAN or might become so, with any other spin that lay lowest in PBEsol but that neither of the two could hold, and the hybrid hasn't tested any other charge. The valence-band top is the perfect cell's highest level, moved by r²SCAN's step from its k-point to the true top, and the gap of 5.8 eV is DD-RSH-CAM's by our DFT code. These values leave out spin–orbit coupling, which narrows the ground state's gap by 0.08 eV. DD-RSH-CAM's share of exact exchange falls from 100% at short range to 26% at long range, which is the inverse of the crystal's electronic permittivity, and is half way between at 0.4 Å. Where a band edge is made of d levels whose shell isn't full, DD-RSH-CAM's gap can be far too wide: by 1 to 3 eV in the monoxides from MnO to NiO (Liu et al., 2020, J. Phys.: Condens. Matter 32, 015502). In our tests it is 0.7 eV too wide in TiO₂, whose shell is empty, and in LiCoO₂, whose cobalt has no moment, it is 6.5 eV where HSE06 gives 4.2.", "Where W has a partly filled d or f shell, its levels are less sure, since its structures and spins come from semilocal functionals, and a hybrid too can misplace such a shell.", "Each charge's spin was chosen at a k-point that splits degenerate levels, and in PBEsol unless another came close there, so a higher one may be the true one. Only the nearest neighbours are listed, so longer bonds may be left out.", "Spin–orbit coupling is left out, though it is strong in the 5d shell of W, so any level or spin that involves that shell is less sure.", "The remaining notes are on the crystal's structure and ground state.", "In a wide-gap oxide of Ti, V, Nb, Ta, Mo or W, the gap in r²SCAN is typically 0 to 15% below the measured edge of absorption, by our tests."], "caution": "Some of these results are doubtful; see the notes after them.", "values": {"host_band_gap_eV": 5.78, "stable_charges": [1, 0, -2], "further_charges_may_be_stable": true, "transition_levels": [{"charges": "+1/0", "above_valence_band_eV": 4.31, "below_conduction_band_eV": 1.46}, {"charges": "0/-2", "above_valence_band_eV": 4.62, "below_conduction_band_eV": 1.16}]}, "structure": {"cell": {"a": 5.549, "c": 10.662}, "sites": [["Cs", "1a", 0, 0, 0], ["Ta", "1b", 0, 0, 0.5], ["Ta", "2d", "1/3", "2/3", 0.3016], ["Se", "2d", "1/3", "2/3", 0.7501], ["O", "6i", 0.1658, 0.8342, 0.3918], ["O", "6i", 0.4925, 0.5075, 0.8233]], "relaxed_in": "r²SCAN", "starting_structure": "a measured one from the Crystallography Open Database"}, "ground_state": {"method": "r²SCAN", "program": "our DFT code", "energy_above_hull_meV_per_atom": 0, "magnetic_order": "none"}, "notes_on_the_results": {"notes": ["Charges from +1 to −3 were calculated, in a supercell of 54 atoms whose images lie 9.6 Å apart. There, at one mean-value k-point, away from Γ, VASP relaxed 22 defect structures with PBEsol, and then, with r²SCAN, the best at each charge that the defect held. A relaxation stops, often at its first step in the second functional, once it is predicted to gain under 4 meV more in the first or 8 meV in the second, and that gain is counted. One that runs out of steps may have up to 50 meV left. The size correction (after Kumagai and Oba) uses a static permittivity of 8 to 61 by axis. Of two sites it is on the one that is lowest at a charge of +1, by 0.14 eV in PBEsol. Its other charges were started only there, and on another site its levels may differ.", "As the Fermi level rises through the gap, the defect's charge goes from +1 to 0, then −2. (+1/0) lies 4.31 eV above the valence-band top and 1.46 eV below the conduction-band bottom. (0/−2) lies 4.62 eV above the valence-band top and 1.16 eV below the conduction-band bottom. It takes more than one electron at once, but there the charge −1 lies 0.07 eV higher, so near that a negative U isn't shown.", "Counting from the valence-band top, the study from r²SCAN's energies, in HSE06's gap of 4.1 eV, has (+1/0) at 3.31 eV; (0/−2) at 3.46 eV. That puts (+1/0) 0.83 eV and (0/−2) 0.68 eV below HSE06's conduction-band bottom. That study's energy at a charge of 0 isn't plain r²SCAN's, whose self-interaction tends to spread a carrier. The trapped electron's energy is taken from its orbital, as calculated in the same structure without that carrier.", "At a charge of +1, it has 6 O at 1.80 to 2.10 Å, where Ta had 6 O at 1.88 to 2.14 Å. At a charge of 0, with one unpaired electron and 79% of the atoms' spin on one W, it has 6 O at 1.79 to 2.12 Å, where Ta had 6 O at 1.88 to 2.14 Å. At a charge of −2, with one unpaired electron and 74% of the atoms' spin on one W, it has 6 O at 1.75 to 2.13 Å, where Ta had 6 O at 1.88 to 2.14 Å, and one Se atom has moved 0.8 Å off its site.", "At a charge of −1, DD-RSH-CAM leaves a force of 2.3 eV/Å, net of any in the perfect cell, on an atom of a localised state that misses being stable by 0.07 eV, so that state might gain up to some tenths of an eV by relaxing. With self-interaction taken out, the study in r²SCAN traps an electron 0.83 eV from the conduction-band bottom, at a charge of 0. Methods can differ by half an eV or more on such a carrier, even on one structure."]}, "run_times": {"this_property": ["Our DFT code, r²SCAN DFPT permittivity and Born charges with their ground state (18 atoms, 48 k-points, further k-points of its own for the field's response): 12 s on 16 vCPUs (AMD EPYC).", "Our DFT code, RPA@r²SCAN dielectric matrix at one q-point with its ground state (18 atoms, 4 k-points, 1,186 empty bands, 150 eV screening cutoff): 25 s on 16 vCPUs (Intel Xeon).", "Our DFT code, DD-RSH-CAM single point (18 atoms, 36 k-points): 34 s on 16 vCPUs (AMD EPYC).", "Our DFT code, DD-RSH-CAM's screened stand-in single point with band energies (18 atoms, 36 k-points, bands at 1 k-point): 2.0 min on 16 vCPUs (Intel Xeon).", "Our DFT code, r²SCAN single point (18 atoms, 48 k-points): 10 s on 4 vCPUs (Intel Xeon).", "Our DFT code, HSE06 single point with band energies (18 atoms, 36 k-points, bands at 1 k-point): 47 s on 16 vCPUs (AMD EPYC).", "Our DFT code, r²SCAN single point with band energies (18 atoms, 81 k-points, bands at 4 k-points): 12 s on 4 vCPUs (Intel Xeon).", "Our DFT code, r²SCAN DFPT Γ-point phonons, permittivity and Born charges with their ground state (18 atoms, 48 k-points, further k-points of its own for the field's response): 40 s on 16 vCPUs (AMD EPYC).", "pydefect, finite-size charge corrections, 34 runs: 1 to 4 s each on 4 vCPUs (AMD EPYC), summing to 84 s.", "Its runs, timed or not, include those on the perfect crystal, and the semilocal search for the defect's structures."]}}